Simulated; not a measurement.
{"formula": "Rb2TaSBr5", "space_group": "I4mm", "property": "band gap", "method": {"name": "HSE06, without phonons or spin–orbit coupling, but for the values that name the coupling", "program": "dft", "known_error": "We have no test on such crystals, and in our tests on other compounds of early transition metals HSE06 was usually wider than the measured gap, mostly an edge of absorption, by 0.4 to 1.0 eV."}, "notes": ["The change that spin–orbit coupling makes to the gap is from HSE06 made self-consistent with it.", "Coordinates of k are in the reciprocal axes of the conventional cell."], "structure": {"cell": {"a": 7.276, "c": 10.593}, "sites": [["Rb", "4b", 0, 0.5, 0], ["Ta", "2a", 0, 0, 0.2237], ["S", "2a", 0, 0, 0.0166], ["Br", "2a", 0, 0, 0.4861], ["Br", "8c", 0.2468, 0.2468, 0.2515]], "relaxed_in": "r²SCAN+rVV10", "starting_structure": "a calculated one from the Alexandria database"}, "values": {"band_gap_eV": 2.69, "gap_type": "direct", "valence_top_at": "Γ", "conduction_bottom_at": "Γ", "least_direct_gap_eV": 2.69, "band_gap_with_spin_orbit_eV": 2.6, "least_direct_gap_with_spin_orbit_eV": 2.6}, "ground_state": {"method": "r²SCAN+rVV10", "program": "dft", "energy_above_hull_meV_per_atom": 0, "band_gap_eV": 1.94, "band_gap_with_spin_orbit_eV": 1.85, "magnetic_order": "none"}, "notes_on_the_results": {"notes": ["The conduction bands are as low at the zone-boundary point k = (0, 0, 1), to within 0.01 eV."]}, "run_times": {"this_property": ["HSE06 single point with band energies (9 atoms, 75 k-points, bands at 5 k-points): 13 s on 16 vCPUs (AMD EPYC).", "HSE06 single point (9 atoms, 16 k-points): 4 s on 16 vCPUs (AMD EPYC).", "HSE06+SOC single point (9 atoms, 16 k-points): 43 s on 16 vCPUs (Intel Xeon).", "Together these used 16 vCPU-minutes."]}}